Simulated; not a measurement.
{"material": "amorphous SiO₂/largely crystalline HfO₂ with an oxide layer of 50% Li and 50% Nb", "family": "dipole layers between amorphous silica and largely crystalline hafnia", "design": {"dopant": "Li", "codopant": "Nb", "share": 50}, "added_cations_1e14_per_cm2": {"Li": 3.63, "Nb": 3.63}, "method": "Learned potentials made this structure. NEP89 quenched the two films, and PET-MAD relaxed them, and then, with every mass set to 25 u, melted the middle of the stack at 5000 K, held it at 3200 K for 4.5 ps, cooled it to 1400 K in 9 ps and then to 100 K, and relaxed it. r²SCAN at 500 eV (PAW, Γ point, dipole correction) then relaxed it for up to 12 steps, towards 0.12 eV/Å. Atoms tagged 0 stayed where the potentials put them, and those tagged 2 moved as one body. The undoped stacks' and crystalline oxides' values were calculated beforehand in the DFT code, with the same PAW files. A threshold shift is the vacuum step of a blank, which is the same stack with a layer of HfO₂, less this stack's.", "check_against_measurements": "This method missed its check: for six elements, differences between mean shifts were 0.32 V off, where 0.25 was allowed and predicting no change gives 0.44. That supports a large change's direction, and not its size. The other quantities are unchecked. No measured shift was compared for Li. No measured shift was compared for Nb.", "limits": "There is no silicon channel, gate metal or fixed charge, and the layer was put at the interface by hand. The potentials have no explicit long-range electrostatics. PET-MAD's energies favour large dipoles more than r²SCAN's do, so it probably exaggerates differences between layers. The slab's free faces can set its gap. The melt's height is fixed by an assumed volume for each oxide, which the added thickness mostly repeats.", "note": "This is one small glass. Its step scatters from glass to glass by 0.6 to 1.2 V, depending on the layer, so only the mean of many is a prediction. A state's shares are as the DFT code divides it among the atoms, and another division would give other shares.", "zero_of_the_shifts": "The blank only adds HfO₂ to HfO₂, which should shift nothing, yet its vacuum step lies 0.26 ± 0.05 V from that of the stack with no layer, for an unknown cause. So the zero of these shifts is unsure by about that much, and those from the blank were mostly more negative than the measured ones.", "threshold_shift_of_all_cells_V": {"mean": -0.575, "standard_error": 0.079, "cells": 125, "mean_from_the_stack_with_no_layer": -0.315}, "r2SCAN": {"vacuum_step_hafnia_less_silica_eV": -1.695, "slab_gap_eV": 2.278, "highest_filled_state_shares": {"O": 0.93, "Si": 0.05, "Hf": 0.0, "Li": 0.02, "Nb": 0.0}, "lowest_empty_state_shares": {"O": 0.33, "Si": 0.01, "Hf": 0.03, "Li": 0.0, "Nb": 0.64}, "threshold_shift_V": 0.106, "largest_force_left_eV_per_angstrom": 0.07, "dopants": {"Li": {"effective_coordination_number": 2.68, "oxygen_bond_angstrom": 1.895, "share_of_its_oxygens_on_Si": 0.5, "share_of_its_oxygens_on_Hf": 0.3}, "Nb": {"effective_coordination_number": 4.36, "oxygen_bond_angstrom": 1.905, "share_of_its_oxygens_on_Si": 0.26, "share_of_its_oxygens_on_Hf": 0.63}}, "Si_O_Si_bridges": 44, "oxygens_on_one_Si": 8, "O_O_bonds": 0}, "structure_from_the_learned_potentials": {"cell_angstrom": [10.5, 10.5, 29.0], "elements": "O Si O O Si O O O O O O O Si Si O O Si Si O O Si O O O O O O Si Si O Si Si O Si Si Si O Si O O O Si Si O O O O O Si Si O O Si Si O O O O O O Si O O O O Si O O O O Si O O O O Hf O O Hf O O O O O O O Hf O O O O O O Hf O O O O Hf O O O Hf Hf O O Hf Hf O O O O O O O O Hf O Hf O Hf Hf O Hf O Hf O Hf O Hf Hf O Hf O O Hf O Hf Hf O O Hf O Hf O O O Li Li O O O Li Li Nb O O Nb O Nb O O O Nb", "tags": "11101010001001110000010010011111101100010101111100010010000101001011001012222211221111222121212211221211112221111112122212222121211121212221121111111111111111111111", "positions_angstrom": [[0.63, 5.965, 11.722], [1.502, 7.291, 11.67], [0.51, 3.671, 12.763], [10.174, 3.996, 5.492], [6.792, 1.507, 11.449], [6.128, 1.006, 5.97], [3.119, 2.138, 9.662], [4.032, 7.667, 8.593], [0.287, 7.834, 7.808], [8.171, 8.088, 8.158], [6.872, 3.004, 11.943], [9.475, 1.37, 5.883], [5.433, 10.312, 6.864], [3.472, 3.65, 9.748], [9.676, 8.751, 10.178], [9.184, 10.121, 12.572], [9.619, 8.668, 8.558], [2.504, 10.096, 7.126], [2.319, 4.42, 5.87], [2.261, 8.677, 6.324], [0.765, 8.012, 6.263], [6.837, 7.153, 10.143], [1.303, 0.606, 6.753], [10.314, 9.224, 5.653], [8.325, 7.692, 12.199], [5.412, 8.695, 6.547], [7.575, 3.194, 5.794], [0.235, 4.361, 14.244], [4.134, 8.37, 12.315], [4.897, 4.174, 10.468], [6.917, 7.02, 11.742], [7.997, 0.139, 13.551], [10.249, 4.098, 10.095], [4.936, 7.294, 7.289], [5.724, 4.188, 11.885], [0.806, 4.41, 11.289], [6.409, 2.52, 8.096], [6.594, 1.3, 9.158], [6.242, 6.45, 7.736], [2.329, 4.341, 10.774], [8.523, 5.543, 8.716], [9.517, 8.735, 11.801], [10.264, 0.127, 6.537], [7.868, 1.269, 10.171], [10.126, 3.648, 15.617], [3.922, 9.349, 13.587], [6.752, 5.472, 12.073], [5.628, 7.808, 12.359], [9.132, 2.937, 6.2], [0.816, 5.0, 6.124], [6.099, 10.469, 8.347], [1.88, 7.64, 10.129], [6.217, 2.586, 6.471], [9.75, 4.507, 8.59], [2.954, 7.22, 12.447], [9.269, 3.171, 7.805], [0.504, 5.069, 7.722], [4.152, 6.164, 6.413], [0.719, 6.55, 5.56], [3.849, 9.142, 10.877], [3.755, 4.588, 6.643], [1.656, 5.051, 14.697], [2.544, 9.824, 8.718], [3.454, 4.271, 8.207], [0.52, 8.391, 12.331], [7.463, 6.754, 8.729], [4.822, 4.087, 13.165], [6.726, 0.349, 12.551], [3.888, 0.28, 6.723], [4.923, 3.544, 6.145], [3.078, 8.53, 9.542], [9.679, 10.195, 8.0], [1.389, 7.55, 19.434], [2.77, 2.415, 21.488], [0.044, 2.406, 21.683], [4.174, 7.656, 21.978], [2.802, 0.658, 23.439], [8.054, 0.658, 23.439], [0.023, 4.061, 18.154], [5.341, 8.155, 15.926], [0.038, 5.903, 21.687], [8.048, 4.157, 23.454], [1.135, 2.352, 17.846], [3.821, 6.125, 17.767], [8.252, 1.63, 14.145], [0.943, 9.418, 17.826], [9.421, 4.153, 21.978], [2.798, 4.155, 23.449], [0.363, 0.652, 23.498], [9.161, 5.582, 17.726], [2.762, 5.901, 21.491], [1.383, 4.172, 19.606], [8.011, 5.901, 21.493], [7.771, 5.914, 19.305], [8.021, 2.417, 21.493], [0.045, 9.401, 21.679], [6.591, 0.82, 19.444], [3.901, 7.648, 19.862], [1.512, 2.406, 23.07], [8.051, 7.654, 23.444], [1.262, 5.73, 17.513], [5.61, 7.661, 23.508], [5.191, 7.686, 18.246], [10.422, 0.676, 18.127], [3.798, 9.308, 17.794], [9.192, 4.19, 19.863], [4.174, 4.157, 21.978], [6.763, 2.409, 23.075], [5.291, 9.406, 21.686], [4.082, 2.412, 17.947], [9.148, 0.618, 19.772], [6.886, 6.69, 17.549], [9.177, 7.565, 19.726], [3.856, 4.212, 19.879], [6.369, 9.384, 17.794], [0.36, 7.654, 23.503], [5.088, 0.706, 17.937], [5.614, 0.657, 23.501], [9.426, 7.652, 21.975], [5.607, 4.157, 23.507], [7.66, 9.493, 19.437], [4.18, 0.659, 21.974], [2.799, 7.654, 23.445], [6.758, 5.906, 23.078], [5.295, 2.41, 21.685], [7.716, 2.533, 19.438], [5.287, 5.909, 21.692], [10.331, 7.708, 18.039], [2.768, 9.404, 21.49], [2.577, 5.844, 19.411], [7.554, 8.412, 16.236], [9.045, 2.601, 17.935], [1.511, 9.402, 23.07], [9.595, 5.521, 14.069], [8.02, 9.404, 21.491], [2.637, 2.399, 19.353], [0.357, 4.153, 23.504], [9.431, 0.653, 21.973], [6.761, 9.406, 23.072], [3.937, 0.563, 19.759], [8.866, 9.264, 17.826], [1.507, 5.901, 23.074], [6.578, 7.69, 19.774], [2.448, 9.389, 19.372], [9.647, 0.874, 16.262], [9.412, 7.471, 16.176], [7.284, 6.727, 14.945], [3.768, 0.68, 10.279], [3.264, 4.841, 13.49], [2.46, 7.915, 15.704], [7.507, 4.062, 15.757], [5.527, 1.31, 10.43], [5.781, 4.738, 14.66], [4.962, 4.077, 18.351], [8.331, 2.175, 15.97], [1.436, 0.639, 19.614], [6.671, 4.185, 19.146], [2.679, 6.087, 16.031], [6.826, 1.608, 16.906], [8.55, 5.652, 15.643], [4.417, 0.421, 15.941], [4.17, 5.552, 15.272], [7.614, 9.657, 14.751], [3.958, 9.229, 15.496]]}, "structure_after_r2SCAN": {"cell_angstrom": [10.5, 10.5, 29.0], "elements": "O Si O O Si O O O O O O O Si Si O O Si Si O O Si O O O O O O Si Si O Si Si O Si Si Si O Si O O O Si Si O O O O O Si Si O O Si Si O O O O O O Si O O O O Si O O O O Si O O O O Hf O O Hf O O O O O O O Hf O O O O O O Hf O O O O Hf O O O Hf Hf O O Hf Hf O O O O O O O O Hf O Hf O Hf Hf O Hf O Hf O Hf O Hf Hf O Hf O O Hf O Hf Hf O O Hf O Hf O O O Li Li O O O Li Li Nb O O Nb O Nb O O O Nb", "tags": "11101010001001110000010010011111101100010101111100010010000101001011001012222211221111222121212211221211112221111112122212222121211121212221121111111111111111111111", "positions_angstrom": [[0.695, 5.951, 11.704], [1.55, 7.284, 11.662], [0.607, 3.657, 12.727], [10.174, 3.996, 5.492], [6.876, 1.565, 11.418], [6.128, 1.006, 5.97], [3.197, 2.134, 9.67], [4.032, 7.667, 8.593], [0.287, 7.834, 7.808], [8.171, 8.088, 8.158], [6.961, 3.078, 11.864], [9.475, 1.37, 5.883], [5.433, 10.312, 6.864], [3.522, 3.65, 9.732], [9.728, 8.719, 10.169], [9.317, 10.178, 12.469], [9.619, 8.668, 8.558], [2.504, 10.096, 7.126], [2.319, 4.42, 5.87], [2.261, 8.677, 6.324], [0.765, 8.012, 6.263], [6.859, 7.146, 10.153], [1.303, 0.606, 6.753], [10.314, 9.224, 5.653], [8.364, 7.74, 12.198], [5.412, 8.695, 6.547], [7.575, 3.194, 5.794], [0.402, 4.402, 14.182], [4.172, 8.404, 12.286], [4.951, 4.219, 10.424], [6.953, 7.061, 11.753], [8.193, 0.261, 13.471], [10.274, 4.102, 10.089], [4.936, 7.294, 7.289], [5.769, 4.212, 11.843], [0.864, 4.401, 11.253], [6.409, 2.52, 8.096], [6.594, 1.3, 9.158], [6.242, 6.45, 7.736], [2.384, 4.354, 10.742], [8.523, 5.543, 8.716], [9.586, 8.738, 11.783], [10.264, 0.127, 6.537], [7.904, 1.294, 10.122], [10.34, 3.681, 15.559], [3.949, 9.425, 13.515], [6.748, 5.523, 12.128], [5.676, 7.878, 12.349], [9.132, 2.937, 6.2], [0.816, 5.0, 6.124], [6.099, 10.469, 8.347], [1.899, 7.643, 10.125], [6.217, 2.586, 6.471], [9.75, 4.507, 8.59], [3.022, 7.214, 12.422], [9.269, 3.171, 7.805], [0.504, 5.069, 7.722], [4.152, 6.164, 6.413], [0.719, 6.55, 5.56], [3.874, 9.153, 10.849], [3.755, 4.588, 6.643], [1.823, 5.12, 14.585], [2.544, 9.824, 8.718], [3.454, 4.271, 8.207], [0.571, 8.368, 12.346], [7.463, 6.754, 8.729], [4.844, 4.032, 13.101], [6.864, 0.449, 12.559], [3.888, 0.28, 6.723], [4.923, 3.544, 6.145], [3.084, 8.54, 9.53], [9.679, 10.195, 8.0], [1.616, 7.648, 19.287], [2.996, 2.505, 21.336], [0.271, 2.497, 21.53], [4.401, 7.746, 21.826], [3.029, 0.748, 23.287], [8.28, 0.749, 23.287], [0.239, 4.157, 17.997], [5.527, 8.293, 15.778], [0.264, 5.993, 21.535], [8.274, 4.248, 23.302], [1.369, 2.446, 17.705], [4.034, 6.192, 17.596], [8.512, 1.761, 14.01], [1.145, 9.528, 17.708], [9.647, 4.244, 21.826], [3.024, 4.245, 23.296], [0.59, 0.742, 23.346], [9.338, 5.644, 17.575], [2.988, 5.991, 21.339], [1.603, 4.266, 19.452], [8.238, 5.991, 21.34], [7.989, 6.008, 19.161], [8.247, 2.507, 21.34], [0.271, 9.492, 21.527], [6.811, 0.922, 19.314], [4.122, 7.732, 19.709], [1.738, 2.496, 22.918], [8.277, 7.744, 23.291], [1.454, 5.837, 17.385], [5.836, 7.751, 23.356], [5.393, 7.773, 18.094], [10.648, 0.792, 17.999], [3.988, 9.397, 17.651], [9.416, 4.278, 19.715], [4.4, 4.248, 21.826], [6.989, 2.499, 22.923], [5.517, 9.496, 21.534], [4.313, 2.524, 17.806], [9.367, 0.706, 19.635], [7.091, 6.776, 17.394], [9.413, 7.635, 19.576], [4.082, 4.313, 19.728], [6.558, 9.479, 17.676], [0.586, 7.745, 23.351], [5.312, 0.818, 17.789], [5.84, 0.748, 23.348], [9.652, 7.742, 21.823], [5.833, 4.248, 23.355], [7.865, 9.595, 19.299], [4.406, 0.749, 21.822], [3.025, 7.744, 23.293], [6.984, 5.997, 22.926], [5.522, 2.5, 21.533], [7.932, 2.628, 19.298], [5.514, 5.999, 21.54], [10.557, 7.811, 17.883], [2.995, 9.495, 21.338], [2.789, 5.936, 19.259], [7.756, 8.524, 16.127], [9.276, 2.668, 17.809], [1.737, 9.492, 22.918], [9.76, 5.559, 14.006], [8.247, 9.495, 21.339], [2.862, 2.503, 19.203], [0.583, 4.243, 23.352], [9.657, 0.744, 21.821], [6.987, 9.496, 22.92], [4.161, 0.654, 19.605], [9.064, 9.344, 17.699], [1.733, 5.992, 22.922], [6.793, 7.775, 19.62], [2.657, 9.488, 19.231], [9.872, 0.942, 16.128], [9.6, 7.559, 16.049], [7.459, 6.859, 14.815], [3.782, 0.693, 10.388], [3.39, 5.041, 13.317], [2.603, 8.016, 15.655], [7.694, 4.131, 15.636], [5.569, 1.324, 10.462], [5.867, 4.699, 14.546], [5.182, 4.185, 18.212], [8.571, 2.261, 15.848], [1.658, 0.747, 19.486], [6.894, 4.28, 19.006], [2.869, 6.193, 15.88], [7.062, 1.688, 16.789], [8.676, 5.758, 15.537], [4.623, 0.534, 15.816], [4.35, 5.776, 15.033], [7.855, 9.812, 14.703], [4.109, 9.347, 15.419]]}, "run_times": ["melt and quench of 2 cells with the learned potential PET-MAD, 64 runs (164 atoms): 2,127 to 5,883 s each on 4 vCPUs (AMD EPYC, Intel Xeon).", "r²SCAN relaxation, 125 runs (164 atoms): 100 to 627 s each on 16 vCPUs (AMD EPYC, Intel Xeon).", "HSE06 single point, 4 runs (164 atoms): 667 to 823 s each on 16 vCPUs (AMD EPYC, Intel Xeon)."]}